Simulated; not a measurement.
{"formula": "BaSrPdO4", "space_group": "I4mm", "property": "band gap", "method": {"name": "HSE06, without phonons or spin–orbit coupling, but for the values that name the coupling", "program": "dft", "known_error": "We have no test on such crystals, and in our tests on nine compounds of Pd, Pt or Ir without moments, none an oxide, fluoride or chloride, HSE06 missed the measured gap by 0.3 eV on average, either way."}, "notes": ["The change that spin–orbit coupling makes to the gap is from HSE06 made self-consistent with it.", "Coordinates of k are in the reciprocal axes of the conventional cell."], "caution": "Some of these results are doubtful; see the notes after them.", "values": {"band_gap_eV": 0.12, "gap_type": "indirect", "valence_top_at": "zone-boundary point k = (0.5, 0.5, 0)", "conduction_bottom_at": "Γ", "least_direct_gap_eV": 0.19, "least_direct_gap_at": "zone-boundary point k = (0, 0, 1)", "band_gap_with_spin_orbit_eV": 0.18, "least_direct_gap_with_spin_orbit_eV": 0.29}, "structure": {"cell": {"a": 3.997, "c": 12.86}, "sites": [["Ba", "2a", 0, 0, 0], ["Sr", "2a", 0, 0, 0.287], ["Pd", "2a", 0, 0, 0.6434], ["O", "2a", 0, 0, 0.4848], ["O", "2a", 0, 0, 0.8021], ["O", "4b", 0, 0.5, 0.1596]], "relaxed_in": "r²SCAN", "starting_structure": "a calculated one from the Alexandria database"}, "ground_state": {"method": "r²SCAN", "program": "dft", "energy_above_hull_meV_per_atom": 63, "band_gap_eV": 0.0, "magnetic_order": "none"}, "notes_on_the_results": {"notes": ["In so narrow a gap the coupling may have inverted the bands, which this calculation doesn't check."]}, "run_times": {"this_property": ["HSE06 single point with band energies, 6 runs (7 atoms, 147 k-points): from 14 s (bands at 3 k-points) to 24 s (bands at 6 k-points) on 16 vCPUs (AMD EPYC), summing to 1.8 min.", "HSE06 single point (7 atoms, 147 k-points): 10 s on 16 vCPUs (AMD EPYC).", "r²SCAN+SOC single point with band energies (7 atoms, 288 k-points, with a search for the band edges over many further k-points): 12 s on 16 vCPUs (AMD EPYC).", "HSE06+SOC single point with band energies, 6 runs (7 atoms, 147 k-points): from 88 s (bands at 3 k-points) to 2.4 min (bands at 15 k-points) on 16 vCPUs (AMD EPYC), summing to 11 min.", "Together these used 3.5 vCPU-hours."]}}